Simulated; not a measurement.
{"formula": "Li4GaRuO6", "space_group": "C2", "property": "relaxed structure and formation energy", "method": {"name": "r²SCAN", "program": "dft", "known_error": "On oxides and halides in our tests, it missed measured formation enthalpies by 0.07 eV per atom and volumes by 1% on average. Its competing phases and elements may have used any of our builds. Put on one zero, their energies agreed within 0.13 meV per atom in nine of ten, but about one magnetic run in fifty ended in another state."}, "notes": ["A learned potential took the relaxation's first steps, and DFT finished it. No distortion of lower symmetry was looked for, except any that an order of spins or orbitals brings, so the crystal may be unstable against one.", "The hull is built from a list of measured and predicted phases of these elements, in the same method. Most of those were relaxed by a learned potential and then loosely by DFT, which in a few left the potential's cell as it was.", "In our tests the cohesive energies of 22 transition metals missed by 0.4 eV per atom on average, and a compound carries its elements' errors in proportion.", "A label such as Li1 counts that element's sites, in the structure's order.", "The formation energy is relative to bcc Li, α-Ga, hcp Ru and O₂ molecules.", "Our list of phases has no other structure of this formula, so none was compared.", "Its gap is called direct or indirect in the zone of the magnetic cell, which is twice as large as the crystal's primitive cell and folds its bands.", "The calculation leaves out spin–orbit coupling, which is strong on Ru, and can change or remove the moments, and with them the order and any gap.", "r²SCAN can choose the wrong magnetic order, or give one to a crystal that really has none."], "caution": "Some of these results are doubtful; see the notes after them.", "values": {"formation_energy_eV_per_atom": -1.932, "energy_above_hull_meV_per_atom": 12, "cohesive_energy_eV_per_atom": 4.64, "band_gap_eV": 1.46, "gap_is_direct": false, "least_direct_gap_eV": 1.55, "density_g_per_cm3": 4.61, "volume_Å3_per_atom": 8.83, "magnetic_order": "antiferromagnetic", "kind_of_order_is_decided_in_this_method": true, "net_moment_μB_per_formula_unit": 0.0, "dimensions_of_bonding": 3, "is_polar": true, "nearest_neighbours_Å": {"Ru–O": 1.95, "Ga–O": 1.98, "Li–O": 2.04}, "neighbours": {"Li1, Li2 and Li3": "6 O at 2.04 to 2.20 Å [LiO₆ octahedron, angles 83 to 98°]", "Li4": "6 O (2 at 2.09, 2 at 2.10 and 2 at 2.11 Å) [LiO₆ octahedron, angles 84 to 95°]", "Ga": "6 O (2 at 1.98 and 4 at 1.99 Å) [GaO₆ octahedron, angles 83 to 93°]", "Ru": "6 O (2 at 1.95, 2 at 1.96 and 2 at 1.97 Å) [RuO₆ octahedron, angles 85 to 92°]", "O1, O2 and O3": "1 Ru at 1.95 to 1.97 Å, 1 Ga at 1.98 to 1.99 Å and 4 Li at 2.04 to 2.20 Å"}, "shortest_distances_of_other_pairs_Å": {"Li–Li": 2.8, "Li–Ru": 2.91, "Li–Ga": 2.92, "Ga–Ru": 2.92}, "lowest_mixture_of_other_formulas": [{"formula": "Li3RuO4", "space_group": "P2/c", "share_of_atoms": 0.667, "formation_energy_eV_per_atom": -1.808, "structure_is_from": "the Materials Project"}, {"formula": "LiGaO2", "space_group": "Pna2_1", "share_of_atoms": 0.333, "formation_energy_eV_per_atom": -2.217, "structure_is_from": "the Materials Project"}], "energy_above_that_mixture_meV_per_atom": 12}, "structure": {"cell": {"a": 5.069, "b": 8.759, "c": 5.072, "beta": 109.74}, "sites": [["Li", "2a", 0, 0, 0], ["Li", "2a", 0, 0.3201, 0], ["Li", "2a", 0, 0.6577, 0], ["Li", "2b", 0, 0.1596, 0.5], ["Ga", "2b", 0, 0.8262, 0.5], ["Ru", "2b", 0, 0.4922, 0.5], ["O", "4c", 0.2241, 0.6579, 0.7328], ["O", "4c", 0.2428, 0.4842, 0.2717], ["O", "4c", 0.2494, 0.8376, 0.2699]], "relaxed_in": "r²SCAN", "before_relaxation": {"source": "a calculated one from the Open Quantum Materials Database", "space_group": "C2", "cell": {"a": 5.087, "b": 8.796, "c": 5.098, "beta": 109.7}, "sites": [["Li", "2a", 0, 0, 0], ["Li", "2a", 0, 0.3204, 0], ["Li", "2a", 0, 0.6596, 0], ["Li", "2b", 0, 0.1601, 0.5], ["Ga", "2b", 0, 0.8267, 0.5], ["Ru", "2b", 0, 0.4927, 0.5], ["O", "4c", 0.2271, 0.6588, 0.7353], ["O", "4c", 0.2434, 0.4852, 0.2685], ["O", "4c", 0.2483, 0.8366, 0.2674]]}}, "notes_on_the_results": {"notes": ["Through their 6 O, Li1 to Li3 each share edges with 8 Li, 2 Ga and 2 Ru, and corners with 2 Li (Li–O–Li 173°), 2 Ga and 2 Ru. Through its 6 O, Li4 shares edges with 6 Li, 3 Ga and 3 Ru, and corners with 6 Li (Li–O–Li 173°). Through its 6 O, Ga shares edges with 9 Li and 3 Ru, and corners with 6 Li. Through its 6 O, Ru shares edges with 9 Li and 3 Ga, and corners with 6 Li.", "A non-collinear magnetic order, of which none was calculated, is likely to be lower.", "Without a U, the gap in r²SCAN of a compound with moments on an open d shell can be several times too narrow."]}, "run_times": {"relaxation_and_ground_state": ["The learned potential PET-MAD, first guess at the structure, which DFT may not use (12 atoms): 13 s on 4 vCPUs (Intel Xeon).", "r²SCAN single point, 10 runs: from 11 s (12 atoms, 84 k-points, light settings) to 29 s (24 atoms, 48 k-points, spin-polarised, light settings) on 4 vCPUs (Intel Xeon), summing to 3.4 min.", "r²SCAN single point, 4 runs (spin-polarised): from 10 s (24 atoms, 64 k-points, light settings) to 46 s (24 atoms, 180 k-points) on 16 vCPUs (Intel Xeon), summing to 88 s.", "r²SCAN relaxation, 2 runs (spin-polarised): 12 s (12 atoms, 100 k-points, 6 steps) and 50 s (24 atoms, 180 k-points, 5 steps) on 16 vCPUs (Intel Xeon).", "r²SCAN single point with band energies, 2 runs (24 atoms, 180 k-points, spin-polarised): 25 s (bands at 25 k-points) and 56 s (bands at 133 k-points) on 16 vCPUs.", "Together these used 76 vCPU-minutes."]}}